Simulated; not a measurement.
{"formula": "Y2Ag6Al", "space_group": "P-3m1", "property": "Bader charges", "method": {"name": "r²SCAN, with Bader's analysis of the density", "program": "our DFT code", "known_error": "In our tests on over 100 crystals, our DFT code's and VASP's mean charges of an element differed by 0.01 e in the median, and by about 0.3 e at most, in perchlorates, where our DFT code's match a calculation with all the electrons."}, "notes": ["A Bader charge is not an oxidation state: in a salt it's usually smaller, and in an alloy it also counts how the atoms share the space.", "Our own script averages the atoms' charges, and gives any maximum of the density on a bond between two like atoms of a non-metal or metalloid to those atoms.", "Electrons between the atoms, as in an electride, count as an atom's unless the density has a maximum there."], "values": {"mean_charges_e": {"Y": 1.73, "Ag": -0.74, "Al": 1.0}, "mean_basin_volumes_Å3": {"Y": 16.7, "Ag": 22.6, "Al": 12.6}}, "structure": {"cell": {"a": 5.874, "c": 6.074}, "sites": [["Y", "2d", "1/3", "2/3", 0.1415], ["Ag", "6i", 0.175, 0.825, 0.6773], ["Al", "1a", 0, 0, 0]], "relaxed_in": "r²SCAN", "starting_structure": "a calculated one from the Alexandria database"}, "ground_state": {"method": "r²SCAN", "program": "our DFT code", "energy_above_hull_meV_per_atom": 66, "magnetic_order": "none"}, "run_times": {"this_property": ["Our DFT code, r²SCAN single point with Bader charges (9 atoms, 600 k-points): 21 s on 4 vCPUs (AMD EPYC)."]}}